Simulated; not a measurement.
{"formula": "GaNbO4", "space_group": "P2/c", "property": "elastic stiffness", "method": {"name": "r²SCAN, from the stresses under strains of about 1% with the atoms relaxed, at 0 K", "program": "dft", "known_error": "In our tests of r²SCAN on semiconductors and insulators without moments, the bulk modulus was typically 6% from the measured one (167 crystals), and the shear modulus 4%, mostly too high (57)."}, "notes": ["The constants are the independent ones, in Voigt's notation, with x along a and y in the plane of a and b.", "The first three moduli are a polycrystal's, as Hill's means of Reuss's and Voigt's bounds, and they give the sound speeds and the Debye temperature. The hydrostatic bulk modulus is a single crystal's, in the limit of zero pressure. The minimum conductivity is Cahill's estimate of what vibrations alone would carry in the same solid fully disordered, at high temperature, and isn't the crystal's.", "An elastically stable crystal can still have unstable vibrations.", "The remaining notes are on the crystal's structure and ground state.", "In a wide-gap oxide of Ti, V, Nb, Ta, Mo or W, the gap in r²SCAN is typically 0 to 15% below the measured edge of absorption, by our tests."], "values": {"bulk_modulus_GPa": 214, "shear_modulus_GPa": 82.2, "young_modulus_GPa": 219, "poisson_ratio": 0.33, "elastically_stable": true, "elastic_constants_GPa": {"C11": 327, "C12": 170, "C13": 176, "C22": 314, "C23": 132, "C33": 362, "C44": 78.8, "C55": 112, "C66": 58.8, "C15": -11.5, "C25": -34.2, "C35": -24.4, "C46": 0.4}, "density_g_per_cm3": 5.91, "hydrostatic_bulk_modulus_GPa": 211, "bulk_modulus_bounds_GPa": [211, 218], "shear_modulus_bounds_GPa": [79.4, 85.0], "universal_anisotropy_index": 0.38, "bulk_over_shear_modulus": 2.61, "young_moduli_along_x_y_z_GPa": [199, 214, 259], "linear_compressibilities_along_x_y_z_per_TPa": [1.26, 1.99, 1.5], "longitudinal_sound_speed_km_per_s": 7.4, "transverse_sound_speed_km_per_s": 3.73, "mean_sound_speed_km_per_s": 4.18, "debye_temperature_K": 566, "minimum_lattice_thermal_conductivity_W_per_m_K": 1.7}, "structure": {"cell": {"a": 4.612, "b": 5.575, "c": 4.95, "beta": 90.89}, "sites": [["Ga", "2e", 0, 0.1657, 0.25], ["Nb", "2f", 0.5, 0.6849, 0.25], ["O", "4g", 0.2287, 0.1135, 0.9224], ["O", "4g", 0.2717, 0.3862, 0.4205]], "relaxed_in": "r²SCAN", "starting_structure": "a calculated one from the Alexandria database"}, "ground_state": {"method": "r²SCAN", "program": "dft", "energy_above_hull_meV_per_atom": 0, "magnetic_order": "none"}, "run_times": {"this_property": ["r²SCAN relaxation in a fixed cell for the elastic constants, 9 runs (12 atoms, 144 k-points): from 4 s (1 step) to 14 s (6 steps) on 16 vCPUs (AMD EPYC), summing to 95 s."]}}